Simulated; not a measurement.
{"formula": "Rh2CuGe", "space_group": "P4/mmm", "property": "electric field gradients and quadrupole couplings", "method": {"name": "r²SCAN", "program": "dft", "known_error": "In our tests on 74 crystals, 83 quadrupole couplings of various elements lay typically 10% from the measured ones, and within 25% four times in five, though small ones can be far off."}, "notes": ["The gradients are for atoms at rest. Vzz is the tensor's principal value of largest size. A coupling is the size of eQVzz/h, for the isotope's tabulated quadrupole moment Q (Stone, IAEA, INDC(NDS)-0833, 2021)."], "caution": "Some of these results are doubtful; see the notes after them.", "values": {"sites": {"Rh": {"Vzz_1e21_V_per_m2": -6.78, "asymmetry": 0.68}, "Cu": {"Vzz_1e21_V_per_m2": -3.13, "asymmetry": 0.0, "Vzz_axis": "along c", "isotope": "63Cu", "quadrupole_coupling_size_MHz": 16.7, "highest_NQR_line_MHz": 8.33}, "Ge": {"Vzz_1e21_V_per_m2": 4.7, "asymmetry": 0.0, "isotope": "73Ge", "quadrupole_coupling_size_MHz": 22.3, "highest_NQR_line_MHz": 3.72}}}, "structure": {"cell": {"a": 4.211, "c": 2.963}, "sites": [["Rh", "2e", 0, 0.5, 0.5], ["Cu", "1a", 0, 0, 0], ["Ge", "1c", 0.5, 0.5, 0]], "relaxed_in": "r²SCAN", "starting_structure": "a calculated one from the Open Quantum Materials Database"}, "ground_state": {"method": "r²SCAN", "program": "dft", "energy_above_hull_meV_per_atom": 90, "magnetic_order": "none"}, "notes_on_the_results": {"notes": ["By Löwdin's projections, Cu's d orbitals hold 9.73 electrons, and dxy + dx²−y² − (dxz + dyz)/2 − dz² is −0.03, with z along the axis of Vzz. These counts move charge from anions to cations, so they compare only between sites with like neighbours, and to about 0.03 electron. A positive imbalance makes Vzz more positive, but uneven p orbitals, which aren't counted, often outweigh it.", "At Rh and Ge, a coarser mesh of k-points may change the gradient by up to a quarter, or by 0.04 × 10²¹ V/m² where it is small.", "The remaining notes are on the crystal's structure and ground state.", "The crystal lies 90 meV per atom above another structure of this formula, one from the Materials Project in space group Fm-3m."]}, "run_times": {"this_property": ["r²SCAN single point with electric field gradients (4 atoms, 18,772 k-points): 16 s on 16 vCPUs (Intel Xeon).", "r²SCAN single point with electric field gradients (4 atoms, 7,448 k-points): 43 s on 4 vCPUs (Intel Xeon).", "r²SCAN single point (4 atoms, 3,872 k-points): 32 s on 4 vCPUs (Intel Xeon).", "Together these used 9.3 vCPU-minutes."]}}